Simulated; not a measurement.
{"formula": "RuS2", "space_group": "Pa-3", "property": "an error bar on a formation energy", "method": {"name": "BEEF-vdW's ensemble, starting from the crystal as relaxed in r²SCAN", "program": "VASP 6.6.1", "settings": {"compare": "elements"}, "run_in": "BEEF-vdW", "as_run": ["Energies in BEEF-vdW, by VASP. Each spread is one standard deviation over its ensemble of functionals, with the structures and densities held.", "The crystal was relaxed again in BEEF-vdW, without spin, as its ground state had no moments, and its volume grew by 2.5%."], "by_quantity": ["formation energy: BEEF-vdW, with its ensemble's spread"], "in_general": "The crystal, its elements and competing phases are relaxed in BEEF-vdW, a trained functional with an ensemble of variants (Wellendorff et al., 2012). Of our 124 nonmagnetic compounds, 65% had a measured enthalpy within one spread. BEEF-vdW's formation enthalpies were 0.18 eV per atom too shallow for insulators, 0.12 for carbides, nitrides and borides, and about right for intermetallics. The spread misses errors that all variants share, as in NiO. VASP gives the energies, their parts, forces and stresses, and ASE makes the ensemble's members from the parts. Our own scripts step the structures to their minima, take differences between phases, and work out the members' spread and shares."}, "notes": ["Energies in BEEF-vdW, by VASP. Each spread is one standard deviation over its ensemble of functionals, with the structures and densities held.", "It wasn't set against any competing phase."], "values": {"formation_energy_in_BEEF-vdW_in_eV_per_atom": -0.507, "spread_of_the_formation_energy_over_BEEF-vdW's_ensemble_in_eV_per_atom": 0.128}, "structure": {"cell": {"a": 5.632}, "sites": [["Ru", "4a", 0, 0, 0], ["S", "8c", 0.3878, 0.3878, 0.3878]], "relaxed_in": "r²SCAN", "starting_structure": "a measured one from the Crystallography Open Database"}, "notes_on_the_results": {"notes": ["The crystal was relaxed again in BEEF-vdW, without spin, as its ground state had no moments, and its volume grew by 2.5%.", "Formation energy: −0.507 eV per atom, with a spread of 0.128, from hcp Ru (space group P6_3/mmc) and orthorhombic S₈ (space group Fddd)."], "on_the_method": {"uncertainty_of_the_calculation": {"formation energy": "0.13 eV per atom"}}}, "run_times": {"this_calculation": ["VASP, BEEF-vdW single point, 3 runs (12 atoms): from 19 s (32 k-points, light settings) to 59 s (108 k-points) on 16 vCPUs (AMD EPYC), summing to 1.9 min.", "The learned potential PET-OMat, finite-difference Hessian to precondition DFT's relaxation (12 atoms): 10 s on 4 vCPUs (AMD EPYC).", "VASP, BEEF-vdW relaxation (12 atoms, 54 k-points, 3 steps): 1.7 min on 16 vCPUs (AMD EPYC).", "VASP, BEEF-vdW single point with its error ensemble, 2 runs: 26 s (2 atoms, 4,719 k-points) and 53 s (12 atoms, 108 k-points) on 16 vCPUs.", "VASP, BEEF-vdW single point with its error ensemble (32 atoms, 32 k-points): 2.8 min on 32 vCPUs (AMD EPYC).", "Together these used 2.8 vCPU-hours."]}}